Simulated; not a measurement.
{"formula": "Ac2BiIrO8", "space_group": "P-1", "property": "lattice thermal conductivity", "of": {"temperature_K": 600}, "method": {"name": "the phonons' Boltzmann equation with three-phonon, four-phonon and isotope scattering but none by spins, and wave-like tunnelling between branches, on forces from r²SCAN", "program": "The DFT code, phono3py 4.13 and FourPhonon 1.3, with our own scripts for the force constants", "known_error": "In our test of r²SCAN near 300 K on 44 crystals that are bonded in three dimensions, it lay typically 13% above single crystals' measured values and 50% above polycrystals', and one in ten was off by a factor of 2. None of those was a metal or a magnet, or held hydrogen."}, "notes": ["The crystal is taken as perfectly ordered, and any mixing of its elements on one kind of site, as in a solid solution, would usually lower the conductivity, and greatly if their masses differ widely.", "The conductivity is a mean over directions, for the perfect lattice as it is at 0 K, whether or not that survives to this temperature.", "The force constants were fitted to the forces in 70 randomly displaced supercells, with Born charges found by perturbation theory with PBEsol+U, on the crystal as relaxed in that, with a U of 2.5 eV on Ir.", "The forces are those of the antiferromagnetic state that was calculated, at 0 K. Heat that the spins carry is left out, and so is their scattering of phonons. That scattering would lower the lattice's part, above all where the spins are disordered. In our test at 300 K, MnF₂, MnO and MnTe, and NiO and Fe₂O₃ with a U, came out at 0.7 to 1.4 times their measured conductivities, but Cr₂O₃ at 3.4 times.", "The strongest bonds set the cubic forces' share, which says little of a loosely held atom.", "The carriers' medians are weighted by the heat that each mode carries, and that of the free path needn't be the product of the other two. These medians follow whichever modes still carry the heat, so more scattering can raise them.", "The carriers' speed along a direction is only its part that way, and the figures that name no direction are of the mean.", "Branches are counted from the lowest at each wavevector.", "The phonons' mesh has 729 wavevectors, and a listed mode's share of the heat is that of all its equivalent wavevectors together. The modes nearest Γ also stand for the longer waves that the mesh misses, so their shares, and those of the lowest frequencies, depend on the mesh.", "Tunnelling between branches is in the conductivity, and is left out of the shares of the heat and of the medians.", "The heat capacity and the diffusivity too are the vibrations' alone.", "Ac is taken as one isotope, and the defects that radioactive decay leaves in a real crystal, which lower its conductivity, are left out.", "Wavevectors q are in the reciprocal axes of the conventional cell.", "The vibrations are calculated without spin–orbit coupling, which can shift them with such heavy atoms.", "The remaining notes are on the crystal's structure and ground state.", "The magnetic orders were compared without spin–orbit coupling, which is strong on Ir, and can change which is lowest.", "r²SCAN can choose the wrong magnetic order, or give one to a crystal that really has none."], "caution": "The crystal's structure or ground state is in some doubt; see the notes after the results.", "values": {"conductivity_W_per_m_K": 3.1, "conductivity_by_axis_W_per_m_K": {"a": 1.9, "b": 3.1, "c": 4.1}, "principal_conductivities_W_per_m_K": [1.6, 3.5, 4.1], "isotopically_pure_conductivity_W_per_m_K": 3.1, "conductivity_in_100_nm_grains_W_per_m_K": 2.4, "conductivity_by_axis_within_one_100_nm_grain_W_per_m_K": {"a": 1.4, "b": 2.3, "c": 3.2}, "frequency_below_which_heat_is_carried_in_100_nm_grains_cm-1": {"50%": 55, "90%": 205}, "percent_of_heat_by_the_lowest_three_branches_in_100_nm_grains": 64, "lattice_thermal_diffusivity_mm2_per_s": 1.3, "isochoric_heat_capacity_MJ_per_m3_K": 2.39, "heat_carriers": {"median_free_path_nm": 21, "median_speed_km_per_s": 2.2, "median_lifetime_ps": 8.4, "percent_of_heat_capacity_that_carries_half_the_heat": 1.1}, "heat_carriers_along_the_best_direction": {"median_speed_km_per_s": 1.9, "median_lifetime_ps": 7.5, "percent_of_heat_capacity_that_carries_half_the_heat": 0.97}, "heat_carriers_along_the_worst_direction": {"median_speed_km_per_s": 1.3, "median_lifetime_ps": 9.4, "percent_of_heat_capacity_that_carries_half_the_heat": 0.49}, "frequency_below_which_heat_is_carried_cm-1": {"50%": 45, "90%": 177}, "percent_of_heat_by_frequency_cm-1": {"0 to 50": 56, "50 to 100": 24, "100 to 150": 7, "150 to 200": 5, "200 to 250": 2, "250 to 300": 0, "300 to 350": 1, "over 350": 5}, "percent_of_heat_by_branch": {"1": 24, "2": 27, "3": 22, "4": 3, "5": 3, "6": 3, "7 to 36": 19}, "modes_that_carry_the_most_heat": [{"branch": 3, "at": "q = (0, 0, 1/9)", "equivalent_wavevectors": 2, "frequency_cm-1": 29, "speed_km_per_s": 4.7, "lifetime_ps": 33, "percent_of_heat": 2.4}, {"branch": 1, "at": "q = (0, 1/9, 0)", "equivalent_wavevectors": 2, "frequency_cm-1": 14, "speed_km_per_s": 2.4, "lifetime_ps": 90, "percent_of_heat": 1.9}, {"branch": 3, "at": "q = (0, 1/9, 0)", "equivalent_wavevectors": 2, "frequency_cm-1": 28, "speed_km_per_s": 4.6, "lifetime_ps": 25, "percent_of_heat": 1.9}, {"branch": 2, "at": "q = (0, 0, 1/9)", "equivalent_wavevectors": 2, "frequency_cm-1": 15, "speed_km_per_s": 2.6, "lifetime_ps": 68, "percent_of_heat": 1.6}, {"branch": 1, "at": "q = (0, 0, 1/9)", "equivalent_wavevectors": 2, "frequency_cm-1": 14, "speed_km_per_s": 2.4, "lifetime_ps": 77, "percent_of_heat": 1.5}, {"branch": 3, "at": "q = (1/9, 0, 0)", "equivalent_wavevectors": 2, "frequency_cm-1": 26, "speed_km_per_s": 4.1, "lifetime_ps": 18, "percent_of_heat": 1.3}, {"branch": 3, "at": "q = (1/9, 0, 1/9)", "equivalent_wavevectors": 2, "frequency_cm-1": 37, "speed_km_per_s": 4.3, "lifetime_ps": 18, "percent_of_heat": 1.2}, {"branch": 3, "at": "q = (0, 1/9, 1/9)", "equivalent_wavevectors": 2, "frequency_cm-1": 35, "speed_km_per_s": 4.3, "lifetime_ps": 19, "percent_of_heat": 1.2}], "heat_capacity_weighted_anharmonic_linewidth_percent_of_frequency": 3.4, "cubic_forces_at_classical_thermal_displacements_percent_of_harmonic": 21, "four_phonon_percent_of_heat_carrying_phonons_scattering": 10, "tunnelling_percent_of_conductivity": 9}, "structure": {"cell": {"a": 5.391, "b": 6.284, "c": 6.442, "alpha": 75.87, "beta": 75.69, "gamma": 70.29}, "sites": [["Bi", "1a", 0, 0, 0], ["Ac", "2i", 0.3831, 0.3525, 0.3096], ["Ir", "1b", 0, 0, 0.5], ["O", "2i", 0.2141, 0.0669, 0.2082], ["O", "2i", 0.2016, 0.6811, 0.5297], ["O", "2i", 0.2298, 0.06, 0.6647], ["O", "2i", 0.2557, 0.6692, 0.0175]], "relaxed_in": "r²SCAN", "starting_structure": "a calculated one from the Alexandria database"}, "ground_state": {"method": "r²SCAN", "program": "dft", "energy_above_hull_meV_per_atom": 8, "magnetic_order": "antiferromagnetic"}, "notes_on_the_results": {"notes": ["The direction of the lowest principal value lies 21° from a.", "The conductivity would be 11% higher without four-phonon scattering, and 1% lower in the relaxation-time approximation.", "Our own correction for the longest sound waves, which phono3py's mesh samples poorly, gives 11% of the conductivity.", "The grains' walls are taken to scatter every phonon. The conductivity in grains includes 0.28 W/(m K) of tunnelling, which was calculated again with the walls' scattering added to the modes' widths. The values by axis within one grain include tunnelling.", "Tunnelling isn't calculated again for the mean values without four-phonon scattering and with one isotope of each element, but is held at 0.28 W/(m K).", "By the fitted force constants, the lowest optical mode at Γ is 86 cm⁻¹, moving the atoms mostly along c, with 42% of its kinetic energy on Ac, 26% on Ir and 25% on Bi; and the lowest mode of the waves that double the cell, at q = (1/2, 1/2, 0), is 31 cm⁻¹, with 49% of its kinetic energy on Ac, 20% on Ir, 19% on Bi and 12% on O. Under 40 cm⁻¹ the fit can be off by tens of cm⁻¹, and can hide a weak instability. A mode can be low because its atoms are heavy, so these shares needn't show which atom is held most loosely.", "A separate calculation of its harmonic spectrum, by frozen waves, found no imaginary mode at its own wavevectors.", "The remaining notes are on the crystal's structure and ground state.", "Without a U, the gap in r²SCAN of a compound with moments on an open d shell can be several times too narrow."]}, "run_times": {"this_property": ["Drawing of randomly displaced supercells: 2 s on 4 vCPUs (AMD EPYC).", "r²SCAN single point, 74 runs (spin-polarised): from 86 s (72 atoms, 2×2×2 k-mesh) to 30 min (120 atoms, 2×2×2 k-mesh) on 16 vCPUs, summing to 7.8 h.", "PBEsol+U single point, 4 runs (24 atoms, spin-polarised): from 14 s (36 k-points) to 2.5 min (120 k-points) on 16 vCPUs, summing to 3.9 min.", "PBEsol+U single point, 2 runs (24 atoms, 12 k-points, spin-polarised, light settings): 31 s each on 4 vCPUs (Intel Xeon).", "PBEsol+U search for the lowest filling of the orbitals, 2 runs (24 atoms, 8 k-points, spin-polarised, light settings): 12 to 25 s each on 4 vCPUs (Intel Xeon).", "PBEsol+U relaxation (24 atoms, 60 k-points, spin-polarised, 7 steps): 94 s on 16 vCPUs (AMD EPYC).", "PBEsol+U single point with band energies, 2 runs (24 atoms, 120 k-points, spin-polarised): 59 s (bands at 46 k-points) and 95 s (bands at 194 k-points) on 16 vCPUs (AMD EPYC).", "PBEsol+U DFPT permittivity and Born charges with their ground state (24 atoms, 75 k-points, 384-point k-mesh for the field's response in a reduced basis, spin-polarised): 13 min on 32 vCPUs (Intel Xeon).", "phono3py and FourPhonon, phonon Boltzmann transport with three-phonon scattering and randomly sampled four-phonon processes, after a fit of force constants to given forces (12 atoms, 729 three-phonon q-points): 10 min on 16 vCPUs (AMD EPYC).", "Together these used 137 vCPU-hours."]}}